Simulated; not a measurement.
{"formula": "K2NaCeF8", "space_group": "I-4m2", "property": "magnetocrystalline anisotropy and orbital moments", "method": {"name": "r²SCAN with spin–orbit coupling, by second variation with a local stand-in for r²SCAN's exchange–correlation kernel in the spins' response", "program": "dft", "known_error": "On 20 ferromagnetic metals in our tests, given their measured structures and orders, it had the measured easy direction for 15 and the anisotropy constant within a factor of two for 10, but another order can reverse its sign."}, "notes": ["These values belong to the calculated collinear order, which may well not be the real one, and another order would have others.", "The finest k-mesh has 1,960 points, with 113 empty bands and a smearing of 0.1 eV.", "The remaining notes are on the crystal's structure and ground state.", "r²SCAN leaves the 4f electron of trivalent Ce at the Fermi level, which can make an insulator a metal. A partly filled 4f shell has several states in r²SCAN, and a calculation can end in one that is up to 0.1 eV per atom above the lowest.", "Without a U, r²SCAN can turn an insulating oxide or halide with moments into a metal.", "r²SCAN can give a metal moments that are too large, or that the real one lacks, and can choose the wrong order."], "values": {"anisotropy_constant_MJ_per_m3": null}, "structure": {"cell": {"a": 5.945, "c": 10.992}, "sites": [["K", "2a", 0, 0, 0], ["K", "2c", 0, 0.5, 0.25], ["Na", "2b", 0, 0, 0.5], ["Ce", "2d", 0, 0.5, 0.75], ["F", "16j", 0.2131, 0.2692, 0.6329]], "relaxed_in": "r²SCAN", "starting_structure": "a calculated one from the Alexandria database"}, "ground_state": {"method": "r²SCAN", "program": "dft", "energy_above_hull_meV_per_atom": 78, "magnetic_order": "ferromagnetic"}, "notes_on_the_results": {"notes": ["None of the figures below is given as a value, since it is an oxide or a halide that comes out as a metal, which is often false and then spoils the anisotropy.", "Spin–orbit coupling is added to the collinear state by second variation. In r²SCAN the spin moments within atomic spheres are Ce −0.04, F 0.13 μB. The net spin moment gives μ₀M = 0.06 T.", "The easy axis comes out as c. Spins at right angles to it, along a, cost 0.0033 meV per magnetic atom more, so K = 0.0219 MJ/m³, to within about 0.0004 from the k-points and their smearing.", "Orbital moments within atomic spheres, in second variation, with the spins along c and then along a, and positive where parallel to the atom's spin: Ce −0.005 and −0.005; F 0.002 and 0.005 μB.", "The remaining notes are on the crystal's structure and ground state.", "The ground state's Fermi level lies about 0.2 eV below a gap of about 2.8 eV, with 1 hole between them for every 12 atoms."]}, "run_times": {"this_property": ["r²SCAN single point with force-theorem magnetic anisotropy, 2 runs (12 atoms, 245 k-points, spin-polarised): 59 s and 3.5 min (1,960-point k-mesh for the non-self-consistent bands) on 16 vCPUs (Intel Xeon).", "pymatgen, Ewald sums of magnetic dipoles: 1 s on 4 vCPUs (AMD EPYC).", "Together these used 72 vCPU-minutes."]}}